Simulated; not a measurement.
{"formula": "K2LiVBr6", "space_group": "C2/m", "property": "electric field gradients and quadrupole couplings", "method": {"name": "r²SCAN+U+rVV10 (U = 1 eV on V)", "program": "dft", "known_error": "In our tests on 74 crystals, none a known magnet or with a U, 83 quadrupole couplings lay typically 10% from the measured ones, but small ones can be far off, and in four salts with nearly degenerate d orbitals Fe's Mössbauer splittings were mostly 1.6 to 3 times too large."}, "notes": ["The gradients are for atoms at rest. Vzz is the tensor's principal value of largest size. A coupling is the size of eQVzz/h, for the isotope's tabulated quadrupole moment Q (Stone, IAEA, INDC(NDS)-0833, 2021). A site's number counts its element's sites in the structure's order.", "The gradients are those of the magnetic state, whose order, uneven filling of the orbitals or slight distortion can give a site a gradient or an asymmetry that the structure's symmetry forbids. Where it makes a site's atoms differ, the largest is given. An NQR line leaves out the hyperfine field of that order, which would split it.", "The remaining notes are on the crystal's structure and ground state.", "In our tests on five chlorides and bromides, the gap in r²SCAN with a U was up to 1.5 eV too narrow.", "r²SCAN+U+rVV10 can choose the wrong magnetic order, or give one to a crystal that really has none.", "With a U, an order of the d orbitals can distort a crystal far more than it really does."], "caution": "The crystal's structure or ground state is in some doubt; see the notes after the results.", "structure": {"cell": {"a": 12.354, "b": 7.257, "c": 6.465, "beta": 100.97}, "sites": [["K", "4i", 0.3319, 0, 0.2686], ["Li", "2a", 0, 0, 0], ["V", "2c", 0, 0, 0.5], ["Br", "4i", 0.1684, 0, 0.8029], ["Br", "8j", 0.0854, 0.2453, 0.3004]], "relaxed_in": "r²SCAN+U+rVV10 (U = 1 eV on V)", "starting_structure": "a calculated one, made by putting other elements into a structure from the Materials Project or the Crystallography Open Database and relaxing it with the learned potential PET-OMat"}, "values": {"sites": {"K": {"Vzz_1e21_V_per_m2": 0.72, "asymmetry": 0.71, "isotope": "39K", "quadrupole_coupling_size_MHz": 1.05, "highest_NQR_line_MHz": 0.567}, "Li": {"Vzz_1e21_V_per_m2": -0.035, "asymmetry": 0.63, "isotope": "7Li", "quadrupole_coupling_size_MHz": 0.034, "highest_NQR_line_MHz": 0.018}, "V": {"Vzz_1e21_V_per_m2": 6.88, "asymmetry": 0.59, "isotope": "51V", "quadrupole_coupling_size_MHz": 8.65, "highest_NQR_line_MHz": 1.79}, "Br1": {"Vzz_1e21_V_per_m2": 18.9, "asymmetry": 0.19, "Vzz_axis": "towards a neighbouring V", "isotope": "79Br", "quadrupole_coupling_size_MHz": 141, "highest_NQR_line_MHz": 71.0}, "Br2": {"Vzz_1e21_V_per_m2": 16.7, "asymmetry": 0.14, "Vzz_axis": "towards a neighbouring V", "isotope": "79Br", "quadrupole_coupling_size_MHz": 124, "highest_NQR_line_MHz": 62.4}}}, "ground_state": {"method": "r²SCAN+U+rVV10", "program": "dft", "energy_above_hull_meV_per_atom": 0, "magnetic_order": "antiferromagnetic"}, "notes_on_the_results": {"notes": ["By Löwdin's projections, Br1's p orbital along the axis of Vzz holds 1.75 electrons, and the two across it 1.92 each on average; Br2's p orbital along the axis of Vzz holds 1.74 electrons, and the two across it 1.91 each on average. These counts move charge from anions to cations, so they compare only between sites with like neighbours, and to about 0.03 electron. In our tests an imbalance of under 0.2 electron followed the gradient poorly.", "The remaining notes are on the crystal's structure and ground state.", "The crystal's relaxation began in space group P-3m1 with 10 atoms in the primitive cell, and didn't keep that symmetry.", "The electrons with a U may settle in several states, and this is the lowest that a search found in this cell."]}, "run_times": {"this_property": ["r²SCAN+U+rVV10 single point with electric field gradients (20 atoms, 72 k-points, spin-polarised): 38 s on 16 vCPUs (Intel Xeon).", "r²SCAN+U+rVV10 single point (20 atoms, 72 k-points, spin-polarised): 47 s on 16 vCPUs (Intel Xeon).", "Together these used 23 vCPU-minutes."]}}